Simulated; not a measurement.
{"formula": "C12H12Eu2O16", "space_group": "P-1", "property": "orbital make-up of the electronic states", "method": {"name": "r²SCAN+rVV10, with Löwdin's projections of the states", "program": "our DFT code", "known_error": "In our tests on 61 crystals, our DFT code and VASP agreed within 0.05 eV on a centre and 1 point on a share nine times in ten, but another choice of orbitals often changes a share by 10 to 60% of itself, and typically moves a centre by 0.1 eV, or by 0.3 for an early metal's d and 0.7 for a metal's p."}, "notes": ["Our DFT code projects the states on free atoms' orbitals, made orthogonal by Löwdin's method, and our own script averages over energy, so counts and shares are approximate.", "A shell's centre is the mean energy of the middle 80% of its filled states, over all its element's atoms, and its marks are the means around their 10% and 90% points. Its count includes its share of the bonds, so a formally empty shell has one too.", "What a shell has below the lowest energy that is counted, as in the 2s bands of N, O and F, is left out, so its count can be short.", "Energies are from the valence-band top, and states are counted down to −12 eV. A shell may have gaps between its marks, so its centre is a mean and needn't be a level. Weight in a distant band can pull a mark far out, and the centre too.", "The shares of the highest filled and the lowest empty state are means over any states that are degenerate with them. Those within 0.3 eV can differ, since a flatter band nearby can outweigh that state.", "The rest of the states lies in shells that aren't named, such as most elements' outer s, or in no orbital, as between the atoms. Most metals' empty p shells aren't projected on, so their neighbours' counts and shares take in part of that weight.", "The d shell of Eu is wide enough to take in part of the neighbours' states, so its weight in the filled states can be too high.", "These states are calculated without spin–orbit coupling, which would split Eu 4f.", "The remaining notes are on the crystal's structure and ground state.", "r²SCAN puts Eu's filled 4f levels too high, which narrows the gap of a compound of divalent Eu or closes it, and its volume can be 5% too small. It also binds trivalent Eu too weakly, by about 0.6 eV for each Eu atom beyond its usual error, in our test against measurement.", "Beside the open 4f shell of trivalent Ce, Eu or Yb, the gap in r²SCAN+rVV10 usually opens at the 4f levels, and was 4 to 8 times too narrow in our tests on five oxides.", "r²SCAN+rVV10 can choose the wrong magnetic order, or give one to a crystal that really has none."], "caution": "The crystal's structure or ground state is in some doubt; see the notes after the results.", "structure": {"cell": {"a": 5.94, "b": 8.694, "c": 9.442, "alpha": 64, "beta": 78.25, "gamma": 86.85}, "sites": [["Eu", "2i", 0.0534, 0.251, 0.1603], ["H", "2i", 0.1404, 0.3224, 0.643], ["H", "2i", 0.164, 0.8597, 0.0468], ["H", "2i", 0.2844, 0.9408, 0.5265], ["H", "2i", 0.3462, 0.7391, 0.0108], ["H", "2i", 0.3163, 0.7872, 0.3153], ["H", "2i", 0.4112, 0.9357, 0.662], ["C", "2i", 0.2589, 0.3697, 0.3364], ["C", "2i", 0.2483, 0.9164, 0.27], ["C", "2i", 0.297, 0.4015, 0.5811], ["C", "2i", 0.3142, 0.4132, 0.8345], ["C", "2i", 0.384, 0.4364, 0.4211], ["C", "2i", 0.4118, 0.4646, 0.6603], ["O", "2i", 0.0738, 0.2822, 0.4081], ["O", "2i", 0.119, 0.959, 0.1701], ["O", "2i", 0.1575, 0.4977, 0.8769], ["O", "2i", 0.1996, 0.7893, 0.9876], ["O", "2i", 0.2739, 0.8979, 0.6425], ["O", "2i", 0.3027, 0.0202, 0.32], ["O", "2i", 0.3469, 0.4052, 0.1904], ["O", "2i", 0.3707, 0.2726, 0.9366]], "relaxed_in": "r²SCAN+rVV10", "starting_structure": "a measured one from the Crystallography Open Database"}, "values": {"filled_shells": {"Eu 5d": {"electrons_per_atom": 1.1, "centre_eV": -3.74, "lower_mark_eV": -6.9, "upper_mark_eV": -1.0}, "Eu 4f": {"electrons_per_atom": 6.2, "centre_eV": -0.92, "lower_mark_eV": -1.6, "upper_mark_eV": -0.2}, "H 1s": {"electrons_per_atom": 0.5, "centre_eV": -6.46, "lower_mark_eV": -9.1, "upper_mark_eV": -2.0}, "C 2p": {"electrons_per_atom": 2.3, "centre_eV": -5.12, "lower_mark_eV": -9.7, "upper_mark_eV": -0.9}, "O 2p": {"electrons_per_atom": 4.7, "centre_eV": -3.19, "lower_mark_eV": -7.1, "upper_mark_eV": -0.8}}, "shares_within_0.3_eV_of_the_valence_band_top_percent": {"O 2p": 40, "Eu 4f": 36, "C 2p": 21, "Eu 5d": 1, "the rest": 1}, "shares_within_0.3_eV_of_the_conduction_band_bottom_percent": {"Eu 4f": 86, "O 2p": 11, "C 2p": 1, "the rest": 1}, "shares_of_the_highest_filled_state_percent": {"O 2p": 46, "C 2p": 38, "Eu 4f": 14, "the rest": 1}, "shares_of_the_lowest_empty_state_percent": {"Eu 4f": 90, "O 2p": 8, "the rest": 1}, "other_spins_edge_below_the_valence_band_top_eV": 0.09, "other_spins_edge_above_the_conduction_band_bottom_eV": 2.96, "top_and_bottom_have_opposite_spins": false}, "ground_state": {"method": "r²SCAN+rVV10", "program": "our DFT code", "energy_above_hull_meV_per_atom": 105, "magnetic_order": "ferromagnetic", "kind_of_order_is_decided_in_this_method": false}, "notes_on_the_results": {"notes": ["The remaining notes are on the crystal's structure and ground state.", "Its Eu has a moment of about 6 μB, which marks it as trivalent, or nearly so. The real trivalent ion has no moment in its ground state, since its orbital moment, which is left out here, cancels its spin. r²SCAN+rVV10 also puts its one empty majority-spin 4f level at or just above the Fermi level, which closes any real gap or makes it far too narrow.", "The magnetic order is undecided, since the lowest states are too close to rank with confidence."]}, "run_times": {"this_property": ["Our DFT code, r²SCAN+rVV10 single point with density of states (42 atoms, 80 k-points, 490-point k-mesh for the density of states, spin-polarised): 5.2 min on 16 vCPUs (AMD EPYC)."]}}